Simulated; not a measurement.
{"series": "Knocking Mo, kicked with one shared ligand, off bare Mo(110), along the normal, after a modification (3 in the cell, or 3.6 per nm²)", "what_changes": "the modifier, and with it the site", "about": "These values are gathered from the members' own records, and the series may have further members that aren't given here. A pair of members is compared in the methods that have both. The methods disagree on it if two put it in opposite orders, each by more than any stated margin, and it's otherwise too close to tell if one is within that margin. Signs are counted likewise. A percentage is null where the mean size is within the margin. Agreement between methods doesn't show that they're right.", "quantities": [{"quantity": "the least kick that takes it off, in eV", "methods_and_checks": ["Molecular dynamics in r²SCAN in VASP, on few k-points, with each threshold found to within 3%. Where surfaces are compared, each has one site, chosen for its few bonds to the host, and beside a foreign atom if any is. It needn't be the easiest site. A group's atoms all get the same velocity, and the threshold for a recoil of just one of them could be quite different. A sample was searched again in other functionals. Three thresholds in r²SCAN were checked against electron-beam damage. A threshold's largest part is the energy to free an atom, which was checked by 24 elements' cohesive energies, without zero-point or spin–orbit terms. In r²SCAN those are a mean of 0.36 eV (6%) off, and the differences between elements 0.51 eV (25%), of which 94% have the right sign. The three thresholds meet the marks that were set beforehand, but those differences miss theirs, of 20%, so a comparison between elemental solids is rough."], "members": [{"member": "added Br: MoBr from atom 49, with 12 bonds to Mo", "r²SCAN": 9.49}, {"member": "added Cl: MoCl from atom 59, with 12 bonds to Mo", "r²SCAN": 9.12}, {"member": "added F: MoF from atom 32, with 12 bonds to Mo", "r²SCAN": 8.86}, {"member": "added H: MoH from atom 33, with 12 bonds to Mo", "note": "Mo leaves.", "r²SCAN": 7.8}, {"member": "added N: MoN from atom 49, with 12 bonds to Mo", "note": "Mo leaves. After a weaker kick it comes back while moving fast sideways, and might then bounce off. Its own record lists doubts.", "r²SCAN": 10.6}]}, {"quantity": "the frozen removal energy, in eV", "methods_and_checks": ["In VASP, on few k-points. The energy to take the kicked atoms far away with every atom frozen, theirs and the slab's, as single points on the r²SCAN structure. The slab and the free atoms are each neutral, and each the lowest that a few starting spins led to. The other methods start from r²SCAN's electronic states, and only rVV10 has long-range dispersion. Nothing relaxes, so it's more than a desorption energy. It can't be measured."], "members": [{"member": "added Br: MoBr from atom 49, with 12 bonds to Mo", "r²SCAN": 8.35, "r²SCAN+rVV10": 8.93, "PBEsol": 9.93, "RPBE": 7.57}, {"member": "added Cl: MoCl from atom 59, with 12 bonds to Mo", "r²SCAN": 8.55, "r²SCAN+rVV10": 9.11, "PBEsol": 10.12, "RPBE": 7.74}, {"member": "added F: MoF from atom 32, with 12 bonds to Mo", "r²SCAN": 8.88, "r²SCAN+rVV10": 9.33, "PBEsol": 10.28, "RPBE": 7.98}, {"member": "added H: MoH from atom 33, with 12 bonds to Mo", "r²SCAN": 8.6, "r²SCAN+rVV10": 9.03, "PBEsol": 10.09, "RPBE": 7.99}, {"member": "added N: MoN from atom 49, with 12 bonds to Mo", "note": "Its own record lists doubts.", "r²SCAN": 10.87, "r²SCAN+rVV10": 11.36, "PBEsol": 12.05, "RPBE": 9.68}], "agreement": {"margin": 0.1, "all methods": {"on_each_member's_sign": {"agree": 5, "disagree": 0}, "on_each_pair's_order": {"agree": 7, "disagree": 0, "too_close_to_tell": 3}}, "r²SCAN+rVV10 against r²SCAN": {"on_each_member's_sign": {"agree": 5, "disagree": 0}, "on_each_pair's_order": {"agree": 8, "disagree": 0, "too_close_to_tell": 2}, "mean_difference": 0.502, "mean_absolute_difference_as_percent_of_the_mean_size": 5.5, "mean_absolute_difference_in_changes_between_members_as_percent_of_their_mean_size": 7.6}, "PBEsol against r²SCAN": {"on_each_member's_sign": {"agree": 5, "disagree": 0}, "on_each_pair's_order": {"agree": 9, "disagree": 0, "too_close_to_tell": 1}, "mean_difference": 1.44, "mean_absolute_difference_as_percent_of_the_mean_size": 16.0, "mean_absolute_difference_in_changes_between_members_as_percent_of_their_mean_size": 18.1}, "RPBE against r²SCAN": {"on_each_member's_sign": {"agree": 5, "disagree": 0}, "on_each_pair's_order": {"agree": 8, "disagree": 0, "too_close_to_tell": 2}, "mean_difference": -0.858, "mean_absolute_difference_as_percent_of_the_mean_size": 9.5, "mean_absolute_difference_in_changes_between_members_as_percent_of_their_mean_size": 23.8}}}]}